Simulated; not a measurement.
{"step": "Al(C2H5)2* + ZrF4* → Al(C2H5)2F* + ZrF3*", "face": "D0₂₃-ZrAl₃(110)", "about": "Part of a network of reactions for the thermal atomic layer deposition of ZrAl3 on itself. The slab was cut from the crystal at rev-vdW-DF2's lattice (a = 4.007, c = 17.296 Å), and is 8.6 Å thick, with its lowest 57% of atoms held and Al outermost. In rev-vdW-DF2 it had the lowest surface energy of 26 endings of 5 low-index faces that aren't polar, each in its smallest cell, at chemical potentials midway between those of the film's equilibria with its two neighbouring solids. In rev-vdW-DF2's tests of this slab with Cl, CO and an adatom, a finer k-mesh than the energies' moved an energy of adsorption by up to 0.03 eV (1.9%), a wider cell (where the site was the same) by 0.01 eV (0.7%), and more held layers by 0.05 eV (3.6%), where the percentages are of those energies' mean size. The film is taken to be this form of the crystal, though it may grow in another, or be amorphous.", "method": "Plane-wave PAW DFT in our DFT code. rev-vdW-DF2 made the structures and vibrations, from starts that learned potentials proposed, and r²SCAN+rVV10, optB88-vdW and RPBE are single points on those structures. optB88-vdW is close kin to rev-vdW-DF2, so their agreement shows little, and RPBE has no dispersion, so it binds large fragments too weakly. A star marks what is adsorbed. Each fragment is alone in its cell on a clean face, where a film that grows is crowded and rough. Energies are electronic, with no zero-point energy unless they say so. The slab is Al110Zr30, with its lowest 80 atoms held, in a cell of 2.45 nm² by 27.5 Å, with a dipole correction. Its k-mesh is 2×2 shifted for structures and 2×2 shifted for energies, which are extrapolated from a Gaussian smearing of 0.2 eV. Each energy had a search for lower electronic states. rev-vdW-DF2's also tested for a magnet, and the other methods have spin only where it found one. Wavenumbers are with the slab held still, so by the reduced mass the stretch of a bond to one of its atoms is too low, by up to about half where that atom is much the lighter. Reactants and products are each at their lowest found, and apart, from runs that aren't among those timed here. For a metal complex that any cycle doses, a whole silane, H2, O2, O3 and N2O, that is only among the forms in which it lands from the gas. Atoms count as bonded within 1.22 times the sum of their covalent radii plus 0.1 Å, and hollows of different stacking aren't told apart.", "search": "The learned potential PET-MAD began 18 scans and 40 guesses with the bonds half made, and refined the lowest, which it also tried at 24 other places. Another learned potential climbed from 32 copies of the lowest tops. DFT tried 3 of the lowest paths, and a lower one may exist. Moves between sites and conformers are taken to be faster than the step. One calculator jumped between all these structures, which is the likely cause of any warning on its trajectory's energy.", "known_errors": ["Against 15 barriers of small molecules on Ru, Rh, Ir and NiAl, derived from measurements (three are those of functionals that match molecular beams, one of them RPBE), the mean absolute error was 0.41 eV (46% of the mean size) in rev-vdW-DF2, 0.50 (55%) in r²SCAN+rVV10, 0.35 (39%) in optB88-vdW and 0.16 (18%) in RPBE. On average rev-vdW-DF2 put the 7 from the gas 0.56 eV (77%) too low, the 5 splittings on the surface 0.29 eV (31%) too low and the 3 recombinations 0.28 eV (22%) too high. In rev-vdW-DF2, 29 differences between them of over 0.2 eV (0.87 on average) were 58% off, and 86% had the right sign. So rev-vdW-DF2 missed our pass mark (0.2 eV and 25%, with differences under 50% off and 85% right in sign). RPBE met it. Trends between faces are barely tested. No measured case had a halogen, a precursor or a large ligand, or was on Mo or a silicide.", "In all 26 whole reactions that were checked against tabulated enthalpies (of metal halides, carbonyls and RuO₄), all four methods put the way from the gaseous precursor to the film too far uphill, by a mean 1.6 to 1.9 eV a molecule (47% to 57% of the mean size). Their spread doesn't show this error, and how it's shared among the steps is unknown.", "A random 162 steps were searched again on PET-MAD alone, about three times as hard and from another seed. In rev-vdW-DF2 its top was over 0.1 eV lower (about 14% of a typical barrier) in 24, and that much higher in 11. Only 10 of the lower ones were converged saddles that lead to the products, and those were at most 0.5 eV lower.", "As a test of the program alone, VASP made r²SCAN+rVV10 single points on the same structures for 1099 steps of smaller fragments without spin. Its barriers differed from our DFT code's by a mean 0.004 eV (0.6% of their mean size), and by at most 0.03."], "outcome": "The top is a saddle that was converged on DFT's forces, with a negative curvature along its mode. DFT relaxations from its two sides gave the structures before and after it. Those could stop at 0.05 eV/Å, so either may be a shelf and no true minimum.", "rates": {"about": "By transition-state theory, at kT/h over the highest in free energy of the top and the two sides, with no tunnelling, diffusion or count of equivalent paths. Where two fragments meet, a constant is per site, and is to be multiplied by both coverages. The adsorbate's atoms vibrate harmonically on a rigid slab, with imaginary modes and those under 50 cm⁻¹ raised to that, which understates the entropy of what is loosely bound.", "°C": [200, 300, 400], "backward": {"rev-vdW-DF2_zero_point_change_to_the_top_eV": -0.02, "rev-vdW-DF2_prefactor_over_the_top_at_300_°C_per_s": "4.1e+12", "log10_rate_constant_per_s": {"rev-vdW-DF2": [9.9, 10.4, 10.7], "r²SCAN+rVV10": [8.4, 9.2, 9.7], "optB88-vdW": [10.2, 10.6, 10.9], "RPBE": [8.3, 9.0, 9.6], "range": [1.9, 1.6, 1.3], "range_without_RPBE": [1.8, 1.4, 1.2]}}}, "in_rev-vdW-DF2": {"apart": {"ZrF4*": "Zr to 4 Al and 1 Zr; F to 1 Al (×4)", "Al(C2H5)2F*": "Al to 2 Al and 1 Zr; C to 1 Al; F to 1 Al", "ZrF3*": "Zr to 5 Al; F to 1 Al (×2)"}, "along_the_path": {"before": {"eV_against_the_top_on_the_structures_mesh": -0.69, "parting_Zr16–F17_Å": 2.1, "forming_Al1–F17_Å": 3.41, "bonded": "Al to 3 Al and 1 Zr; Zr to 4 Al and 1 Zr; F to 1 Al (×4)"}, "top": {"eV_against_the_top_on_the_structures_mesh": 0.0, "parting_Zr16–F17_Å": 3.14, "forming_Al1–F17_Å": 1.94, "bonded": "Al to 2 Al and 1 Zr; Zr to 4 Al and 1 Zr; F to 1 Al (×3)"}, "after": {"eV_against_the_top_on_the_structures_mesh": -0.15, "parting_Zr16–F17_Å": 3.5, "forming_Al1–F17_Å": 1.9, "bonded": "Al to 4 Al and 1 Zr; C to 1 Al; Zr to 4 Al and 1 Zr; F to 1 Al (×3)"}}, "at_the_top": {"bonds_to_the_slab_Å": {"Al1–Al(s)": [2.91, 2.96], "Al1–Zr(s)": [3.13], "Zr16–Zr(s)": [3.01], "Zr16–Al(s)": [3.04, 3.08, 3.22, 3.24], "F17–Al(s)": [1.87], "F18–Al(s)": [1.96], "F19–Al(s)": [1.98]}, "own_bonds_Å": {"Al1–C2": 2.04, "C2–C5": 1.53, "Al1–C9": 2.0, "C9–C12": 1.53, "Al1–F17": 1.94, "Zr16–F18": 2.06, "Zr16–F19": 2.05, "Zr16–F20": 1.91}, "bader_charge_e": -1.38, "bader_charges_e": {"Al1": 1.73, "C2": -0.68, "C5": 0.02, "C9": -0.63, "C12": 0.02, "Zr16": 1.74, "F17": -0.97, "F18": -0.85, "F19": -0.84, "F20": -0.69}, "work_function_eV": {"clean": 4.21, "with_it": 4.21}, "d_band_centre_of_the_bonded_atoms_when_clean_eV": 1.24, "largest_move_of_a_slab_atom_Å": 0.14, "wavenumbers_cm-1": "16i 22 52 68 80 83 94 101 104 108 114 132 146 156 159 166 185 212 217 225 245 256 269 314 396 448 464 493 527 574 617 627 868 904 923 932 979 994 1147 1164 1193 1217 1349 1365 1380 1404 1427 1435 1448 1451 2859 2886 2891 2899 2902 2937 2944 2951 2984 2989", "structure_Å": "Al1 0.00 0.00 1.63; C2 1.86 0.22 2.44; H3 1.66 -0.48 3.28; H4 2.72 -0.23 1.92; C5 2.22 1.60 3.01; H6 2.52 2.32 2.22; H7 3.07 1.54 3.71; H8 1.38 2.05 3.55; C9 -1.23 0.76 3.00; H10 -2.11 0.11 3.14; H11 -0.65 0.67 3.94; C12 -1.70 2.21 2.84; H13 -2.40 2.31 1.98; H14 -0.87 2.91 2.66; H15 -2.24 2.59 3.72; Zr16 -2.86 -3.58 1.56; F17 -0.21 -1.92 1.84; F18 -4.74 -4.39 1.70; F19 -3.09 -1.57 1.88; F20 -1.56 -4.62 2.51; Zr(s) -0.48 0.05 -1.47; Al(s) -0.27 -2.43 0.04; Al(s) 1.92 1.19 -0.29; Zr(s) -2.59 -3.46 -1.44; Al(s) -2.78 -0.90 0.05; Al(s) -2.53 -6.17 -0.36; Al(s) -5.08 -4.66 -0.21"}}, "notes": ["Al(C2H5)2* has no energy, as it relaxed to Al(C2H5)* + C2H5*.", "Whatever has over nine atoms other than H is in a wider cell than the rest. Each energy is taken against its own cell's clean slab."], "run_times": ["a search for a fragment's poses with the learned potential PET-MAD (155 atoms): 2,174 s on 16 vCPUs (Intel Xeon).", "a search for a step's saddles with the learned potential PET-MAD (160 atoms): 3,957 s on 16 vCPUs (AMD EPYC).", "rev-vdW-DF2 search for a saddle and its ends in our DFT code, with the learned potential PET-MAD choosing the steps, 2 runs (160 atoms): 966 to 2,762 s each on 16 vCPUs (AMD EPYC).", "rev-vdW-DF2 relaxation of a slab in our DFT code (140 atoms): 65 s on 16 vCPUs (AMD EPYC).", "rev-vdW-DF2 single point on a slab in our DFT code, with a search for lower electronic states, 3 runs (140 to 160 atoms): 54 to 376 s each on 16 vCPUs (AMD EPYC).", "r²SCAN+rVV10 single point on a slab in our DFT code, with a search for lower electronic states, 2 runs (140 to 160 atoms): 156 to 318 s each on 16 vCPUs (AMD EPYC, Intel Xeon).", "optB88-vdW single point on a slab in our DFT code, with a search for lower electronic states, 2 runs (140 to 160 atoms): 64 to 87 s each on 16 vCPUs (AMD EPYC, Intel Xeon).", "RPBE single point on a slab in our DFT code, with a search for lower electronic states, 2 runs (140 to 160 atoms): 33 to 44 s each on 16 vCPUs (AMD EPYC).", "searches for saddles and their ends with a learned potential, and not DFT (160 atoms): 45 s on one shared H100.", "rev-vdW-DF2 force constants of an adsorbate by finite differences in our DFT code, 4 runs (160 atoms): 842 to 3,717 s each on 16 vCPUs (AMD EPYC, Intel Xeon)."]}